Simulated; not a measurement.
{"formula": "Nd2AlVO6", "space_group": "P2_1/c", "property": "relaxed structure and formation energy", "method": {"name": "r²SCAN+U (U = 1 eV on V)", "program": "our DFT code", "known_error": "On oxides and halides with a U in our tests, it missed measured formation enthalpies by 0.03 eV per atom and volumes by 1% on average. Its competing phases and elements may have used any of our builds. Put on one zero, their energies agreed within 0.13 meV per atom in nine of ten, but about one magnetic run in fifty ended in another state."}, "notes": ["A learned potential took the relaxation's first steps, and DFT finished it. No distortion of lower symmetry was looked for, except any that an order of spins or orbitals brings, so the crystal may be unstable against one.", "The hull is built from a list of measured and predicted phases of these elements, in the same method. Most of those were relaxed by a learned potential and then loosely by DFT, which in a few left the potential's cell as it was.", "The energies of the metals with a U, and of O₂, F₂ and Cl₂, each have a shift that is fitted to measured formation enthalpies.", "A label such as O1 counts that element's sites, in the structure's order.", "The formation energy is relative to double hcp Nd, fcc Al, V's fitted energy and O₂'s fitted energy.", "Our list of phases has no other structure of this formula, so none was compared.", "Nd is calculated as trivalent, with its 4f electrons held in the core, so their moment and levels are left out. Its PAW file is pslibrary's, regenerated with an added f projector that was set by agreement with VASP.", "Holding 4f in the core leaves false steps in formation energy from one lanthanide to the next. In our tests against measurement, and relative to La₂O₃, the sesquioxides in plain r²SCAN are bound too weakly by 0.4 eV for each Pr, 0.25 for Nd and 0.1 for Sm, and too strongly by up to 0.1 for Tb to Er and 0.2 for Tm. Gd's and Lu's, with 4f in the valence, are 0.15 and 0.2 too weak on that scale. The steps are smaller in alloys. The energy above the hull mostly cancels these steps. A frozen 4f shell overstates the lanthanides' contraction. In our r²SCAN tests against measured cells, insulators' volumes were typically 2% too large with Pr or Nd and 1 to 2% too small with Dy to Tm, against 0.5% too large with Y, La or Lu.", "In our tests on oxides, the gap in r²SCAN with a U missed measured ones by 0.5 eV on average, and was about as often too wide as too narrow.", "r²SCAN+U can choose the wrong magnetic order, or give one to a crystal that really has none."], "caution": "Some of these results are doubtful; see the notes after them.", "structure": {"cell": {"a": 5.383, "b": 5.407, "c": 9.443, "beta": 124.67}, "sites": [["Nd", "4e", 0.2422, 0.0359, 0.7498], ["Al", "2a", 0, 0, 0], ["V", "2d", 0.5, 0, 0.5], ["O", "4e", 0.1728, 0.2222, 0.4601], ["O", "4e", 0.2377, 0.7128, 0.4608], ["O", "4e", 0.3134, 0.0139, 0.2394]], "relaxed_in": "r²SCAN+U (U = 1 eV on V)", "before_relaxation": {"source": "a calculated one from the Alexandria database", "space_group": "P2_1/c", "cell": {"a": 5.437, "b": 5.546, "c": 9.445, "beta": 125.01}, "sites": [["Nd", "4e", 0.2381, 0.046, 0.7495], ["Al", "2a", 0, 0, 0], ["V", "2d", 0.5, 0, 0.5], ["O", "4e", 0.1607, 0.2201, 0.4568], ["O", "4e", 0.2384, 0.7061, 0.4576], ["O", "4e", 0.3225, 0.0173, 0.2421]]}}, "values": {"formation_energy_eV_per_atom": -3.431, "energy_above_hull_meV_per_atom": 11, "band_gap_eV": 1.4, "gap_is_direct": true, "least_direct_gap_eV": 1.4, "density_g_per_cm3": 6.79, "volume_Å3_per_atom": 11.3, "magnetic_order_without_4f_moments": "antiferromagnetic", "kind_of_order_is_decided_in_this_method": true, "net_moment_without_4f_moments_μB_per_formula_unit": 0.0, "dimensions_of_bonding": 3, "is_polar": false, "nearest_neighbours_Å": {"Al–O": 1.9, "V–O": 1.98, "Nd–O": 2.35}, "neighbours": {"Nd": "10 O at 2.35 to 3.06 Å [2 more O at 3.23 to 3.24 Å]", "Al": "6 O (2 at 1.90 and 4 at 1.91 Å) [AlO₆ octahedron]", "V": "6 O (2 at 1.98, 2 at 1.99 and 2 at 2.06 Å) [VO₆ octahedron]", "O1": "1 Al at 1.91 Å, 1 V at 1.98 Å (Al–O–V 156°) and 3 Nd (1 at 2.41, 1 at 2.58 and 1 at 2.73 Å)", "O2": "1 Al at 1.91 Å, 1 V at 1.99 Å (Al–O–V 157°) and 3 Nd (1 at 2.42, 1 at 2.57 and 1 at 2.74 Å)", "O3": "1 Al at 1.90 Å, 1 V at 2.06 Å (Al–O–V 156°) and 4 Nd (2 at 2.35 to 2.47 and 2 at 3.01 to 3.06 Å)"}, "shortest_distances_of_other_pairs_Å": {"Nd–Al": 3.17, "Nd–V": 3.17, "Nd–Nd": 3.76, "Al–V": 3.81}, "lowest_mixture_of_other_formulas": [{"formula": "NdAlO3", "space_group": "R-3c", "share_of_atoms": 0.5, "formation_energy_eV_per_atom": -3.666, "structure_is_from": "the Materials Project"}, {"formula": "NdVO3", "space_group": "Pnma", "share_of_atoms": 0.5, "formation_energy_eV_per_atom": -3.218, "structure_is_from": "the Materials Project"}], "energy_above_that_mixture_meV_per_atom": 11}, "notes_on_the_results": {"notes": ["Through its 10 O, Nd shares faces with 2 Nd, 2 Al and 2 V, edges with 4 Nd, 2 Al and 2 V, and corners with 8 Nd. Through its 6 O, Al shares faces with 4 Nd, edges with 4 Nd, and corners with 6 V. Through its 6 O, V shares faces with 4 Nd, edges with 4 Nd, and corners with 6 Al.", "Occupations of the d shells' natural orbitals, out of 1 for each spin, with U = 1 eV on V: V, majority 0.98 × 2, 0.28, 0.22, 0.14 and minority 0.23, 0.20, 0.11, 0.08 × 2.", "The electrons with a U may settle in several states, and this is the lowest that a search found in this cell.", "The band gap is direct, at the zone-boundary point k = (0, 0, 0.5). The conduction bands are as low at Γ, to within 0.01 eV. Here k is in the reciprocal axes of the conventional cell."]}, "run_times": {"relaxation_and_ground_state": ["The learned potential PET-OMat, first guess at the structure, which DFT may not use (20 atoms): 11 s on 4 vCPUs (AMD EPYC).", "Our DFT code, r²SCAN+U single point, 9 runs (20 atoms): from 6 s (36 k-points, light settings) to 14 s (36 k-points, spin-polarised) on 4 vCPUs (AMD EPYC), summing to 91 s.", "Our DFT code, r²SCAN+U single point, 9 runs (spin-polarised): from 10 s (20 atoms, 36 k-points, light settings) to 54 s (20 atoms, 200 k-points) on 16 vCPUs, summing to 4.0 min.", "Our DFT code, r²SCAN+U search for the lowest filling of the orbitals, 2 runs (20 atoms, 12 k-points, spin-polarised, light settings): 13 to 99 s each on 4 vCPUs (AMD EPYC).", "Our DFT code, r²SCAN+U relaxation (20 atoms, 36 k-points, spin-polarised, 11 steps): 29 s on 16 vCPUs (Intel Xeon).", "Our DFT code, r²SCAN+U single point with band energies, 2 runs (20 atoms, 200 k-points, spin-polarised): 29 s (bands at 14 k-points) and 56 s (bands at 152 k-points) on 16 vCPUs (Intel Xeon).", "Together these used 1.8 vCPU-hours."]}}